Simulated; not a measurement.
{"formula": "Ni", "space_group": "Fm-3m", "property": "relaxed structure and ground state", "method": {"name": "revPBE+D3", "program": "dft", "in_general": "The crystal is relaxed with density functional theory in a plane-wave PAW code, using revPBE+D3, with spin. That is revPBE, a GGA functional, with the D3(BJ) correction for dispersion forces. DFT starts from a learned potential's guess (PET-MAD or PET-OMat) where that lies near the starting structure, and from the starting structure too where the guess goes far. A few collinear magnetic orders are tried wherever a moment survives, and the relaxation keeps the starting symmetry unless such an order lowers it. All this is at 0 K, for perfectly ordered crystals, without zero-point energy, spin–orbit coupling or a Hubbard U."}, "structure": {"cell": {"a": 3.463}, "sites": [["Ni", "4a", 0, 0, 0]], "relaxed_in": "revPBE+D3", "starting_structure": "a measured one from the Crystallography Open Database", "before_relaxation": {"space_group": "Fm-3m", "cell": {"a": 3.524}, "sites": [["Ni", "4a", 0, 0, 0]]}}, "values": {"volume_Å3_per_atom": 10.38, "density_g_per_cm3": 9.39, "formation_energy_eV_per_atom": 0.0, "band_gap_eV": 0.0, "magnetic_order": "ferromagnetic", "net_spin_moment_μB_per_formula_unit": 0.64, "largest_atomic_spin_moment_μB": 0.67}, "measured": ["Measured at 293 K: a = 3.524 Å (Suh et al., Journal of Materials Science, 1988; COD 9013024). The relaxed volume is 5.1% smaller."], "notes_on_the_results": {"notes": ["Relaxed Ni: space group Fm-3m, 1 atom in the primitive cell, 10.38 Å³ per atom, 9.39 g/cm³", "Neighbours: Ni has 12 Ni at 2.45 Å [cuboctahedron].", "Formation energy: 0.000 eV per atom, from ferromagnetic fcc Ni (space group Fm-3m).", "Magnetism: ferromagnetic, with a net moment of 0.64 μB per formula unit (μ₀M = 0.714 T). The moments within atomic spheres, whose radii are about 0.4 of each atom's shortest bond and so grow with it, are Ni 0.67 μB.", "This is the lowest state found from eight collinear starts. On the structure relaxed from parallel spins, rougher runs with fewer k-points give the states these energies in meV per Ni, by the share of Ni–Ni pairs that are opposed: parallel, 0; 1/4 at 2.45 Å (0.5 μB on Ni), +45; 1/3 at 2.45 Å (0.3 μB on Ni), +56; half at 2.45 Å (0.3 μB on Ni), +56. With each relaxed and with the full k-points, the best other state of short period lies 55 meV per Ni higher. An order that turns over less often, as with two layers up and two down, or unevenly, as with one spin in four, lies closer to parallel spins, at +45 meV per Ni in the rougher runs, but isn't counted as the best other state. The list leaves out the state without moments, which lies at +57.", "Band gap (revPBE+D3): none, so it is a metal. The density of states at the Fermi level, averaged over about 0.1 eV, is 1.60 per eV per atom. Its spin polarisation is 79%, in favour of the minority spin."]}, "run_times": {"this_calculation": ["revPBE+D3 single point, 12 runs: from 1 s (1 atom, 17×17×17 k-mesh, light settings) to 18 s (4 atoms, 1,372 k-points, spin-polarised, light settings) on 4 vCPUs, summing to 62 s.", "revPBE+D3 single point (4 atoms, 1,728 k-points, spin-polarised, light settings): 9 s on 16 vCPUs (AMD EPYC).", "revPBE+D3 relaxation, 2 runs (1 atom, spin-polarised): 9 s (27×27×27 k-mesh, 4 steps) and 15 s (20×20×20 k-mesh, 5 steps) on 4 vCPUs.", "revPBE+D3 relaxation (2 atoms, 10,976 k-points, spin-polarised, 5 steps): 12 s on 16 vCPUs (AMD EPYC).", "revPBE+D3 single point with band energies (1 atom, 27×27×27 k-mesh, bands at 572 k-points, spin-polarised): 4 s on 4 vCPUs (AMD EPYC).", "s-dftd3, D3 dispersion energies at several volumes (1 atom): 1 s on 4 vCPUs (AMD EPYC).", "Together these used 12 vCPU-minutes."]}}